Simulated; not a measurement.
{"formula": "La2PtAg3", "space_group": "Pmm2", "property": "relaxed structure and formation energy", "method": {"name": "r²SCAN", "program": "our DFT code", "known_error": "On alloys and other crystals with few anions or none in our tests, it missed measured formation enthalpies by 0.05 eV per atom and volumes by 1.5% on average. Its competing phases and elements may have used any of our builds. Put on one zero, their energies agreed within 0.13 meV per atom in nine of ten, but about one magnetic run in fifty ended in another state."}, "notes": ["A learned potential took the relaxation's first steps, and DFT finished it. No distortion of lower symmetry was looked for, except any that an order of spins or orbitals brings, so the crystal may be unstable against one.", "The values with spin–orbit coupling rest on a further run, with no atom moved. All the others leave it out. In our tests on six compounds, our DFT code and VASP differed by 0.01 eV per atom on average in the coupling's effect on the formation energy.", "The hull is built from a list of measured and predicted phases of these elements, in the same method. Most of those were relaxed by a learned potential and then loosely by DFT, which in a few left the potential's cell as it was.", "In our tests the cohesive energies of 22 transition metals missed by 0.4 eV per atom on average, and a compound carries its elements' errors in proportion.", "The states at the Fermi level are averaged over about 0.1 eV.", "A label such as La1 counts that element's sites, in the structure's order.", "The formation energy is relative to double hcp La, fcc Pt and fcc Ag.", "Our list of phases has no other structure of this formula, so none was compared."], "structure": {"cell": {"a": 3.755, "b": 4.796, "c": 8.092}, "sites": [["La", "1a", 0, 0, 0], ["La", "1b", 0, 0.5, 0.4467], ["Pt", "1c", 0.5, 0, 0.2983], ["Ag", "1c", 0.5, 0, 0.6384], ["Ag", "1d", 0.5, 0.5, 0.1293], ["Ag", "1d", 0.5, 0.5, 0.7951]], "relaxed_in": "r²SCAN", "before_relaxation": {"source": "a calculated one from the Alexandria database", "space_group": "Pmm2", "cell": {"a": 3.757, "b": 4.864, "c": 8.11}, "sites": [["La", "1a", 0, 0, 0], ["La", "1b", 0, 0.5, 0.4464], ["Pt", "1c", 0.5, 0, 0.2956], ["Ag", "1c", 0.5, 0, 0.6377], ["Ag", "1d", 0.5, 0.5, 0.1298], ["Ag", "1d", 0.5, 0.5, 0.7936]]}}, "values": {"formation_energy_eV_per_atom": -0.532, "energy_above_hull_meV_per_atom": 70, "cohesive_energy_eV_per_atom": 4.22, "band_gap_eV": 0.0, "states_at_fermi_level_per_eV_per_atom": 0.75, "unenhanced_sommerfeld_coefficient_mJ_per_K2_per_mol_of_atoms": 1.76, "density_g_per_cm3": 9.08, "volume_Å3_per_atom": 24.29, "magnetic_order": "none", "formation_energy_with_spin_orbit_eV_per_atom": -0.521, "band_gap_with_spin_orbit_eV": 0.0, "states_at_fermi_level_with_spin_orbit_per_eV_per_atom": 0.74, "dimensions_of_bonding": 3, "is_polar": true, "nearest_neighbours_Å": {"Ag–Ag": 2.7, "Pt–Ag": 2.75, "La–Pt": 3.06, "La–Ag": 3.18}, "neighbours": {"La1": "2 Pt at 3.06 Å, 10 Ag (4 at 3.22, 4 at 3.47 and 2 at 3.48 Å) and 2 La at 3.76 Å", "La2": "8 Ag (2 at 3.18, 2 at 3.39 and 4 at 3.42 Å), 4 Pt at 3.27 Å and 2 La at 3.76 Å", "Pt": "3 Ag (1 at 2.75 and 2 at 2.76 Å) and 6 La (2 at 3.06 and 4 at 3.27 Å)", "Ag1": "2 Ag at 2.71 Å, 1 Pt at 2.75 Å and 6 La (4 at 3.42 and 2 at 3.48 Å)", "Ag2": "1 Ag at 2.70 Å, 2 Pt at 2.76 Å and 6 La (2 at 3.18 and 4 at 3.22 Å)", "Ag3": "3 Ag (1 at 2.70 and 2 at 2.71 Å) and 6 La (2 at 3.39 and 4 at 3.47 Å)"}, "shortest_distances_of_other_pairs_Å": {"Pt–Pt": 3.76}, "lowest_mixture_of_other_formulas": [{"formula": "La14Ag51", "space_group": "P-6", "share_of_atoms": 0.471, "formation_energy_eV_per_atom": -0.253, "structure_is_from": "the Materials Project"}, {"formula": "LaPt", "space_group": "Cmcm", "share_of_atoms": 0.333, "formation_energy_eV_per_atom": -1.273, "structure_is_from": "the Materials Project"}, {"formula": "LaAg2", "space_group": "Imma", "share_of_atoms": 0.196, "formation_energy_eV_per_atom": -0.3, "structure_is_from": "the Materials Project"}], "energy_above_that_mixture_meV_per_atom": 70}, "notes_on_the_results": {"notes": ["No lower state came from starting with parallel or opposed spins."]}, "run_times": {"relaxation_and_ground_state": ["The learned potential PET-MAD, first guess at the structure, which DFT may not use (6 atoms): 16 s on 4 vCPUs (AMD EPYC).", "Our DFT code, r²SCAN single point, 12 runs: from 10 s (6 atoms, 210 k-points, light settings) to 80 s (12 atoms, 120 k-points, spin-polarised, light settings) on 4 vCPUs (Intel Xeon), summing to 6.9 min.", "Our DFT code, r²SCAN single point (12 atoms, 120 k-points, spin-polarised, light settings): 36 s on 16 vCPUs (Intel Xeon).", "Our DFT code, r²SCAN relaxation (6 atoms, 252 k-points, 6 steps): 46 s on 4 vCPUs (Intel Xeon).", "Our DFT code, r²SCAN relaxation (6 atoms, 594 k-points, 5 steps): 27 s on 16 vCPUs (Intel Xeon).", "Our DFT code, r²SCAN single point with band energies (6 atoms, 320 k-points, bands at 275 k-points): 14 s on 16 vCPUs (Intel Xeon).", "Our DFT code, r²SCAN single point with density of states (6 atoms, 128 k-points, 1,024-point k-mesh for the density of states): 25 s on 4 vCPUs (Intel Xeon).", "Our DFT code, r²SCAN+SOC single point with density of states (6 atoms, 128 k-points, 1,024-point k-mesh for the density of states): 58 s on 16 vCPUs (Intel Xeon).", "Together these used 70 vCPU-minutes."]}}